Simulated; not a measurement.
{"formula": "Tl2Cu(SeO4)2·6H2O", "space_group": "P2_1/c", "property": "effective masses", "method": {"name": "r²SCAN without spin–orbit coupling or phonons, as the bare bands' conductivity masses, averaged over each edge's carriers at 300 K", "program": "The DFT code and BoltzTraP2 26.3.1"}, "notes": ["A carrier's mass is the harmonic mean over directions.", "The distance to the next band is the least at one k-point, among the states within 0.1 eV of the edge.", "A density-of-states mass is that of one band with both spins which would hold as many carriers.", "The moments are held in their order, which a real crystal may have lost at 300 K. Another order, even of nearly the same energy, can halve or double a heavy mass.", "Values are capped at 50 mₑ. A heavier mass is only rough, and the interpolation's noise can make it far too light.", "Coordinates of k are in the reciprocal axes of the conventional cell.", "The remaining notes are on the crystal's structure and ground state.", "r²SCAN can choose the wrong magnetic order, or give one to a crystal that really has none."], "caution": "Some of these results are doubtful; see the notes after them.", "structure": {"cell": {"a": 6.3, "b": 12.478, "c": 9.357, "beta": 104.55}, "sites": [["Tl", "4e", 0.3458, 0.1502, 0.6272], ["Cu", "2a", 0, 0, 0], ["H", "4e", 0.0105, 0.1905, 0.8328], ["H", "4e", 0.0707, 0.6011, 0.785], ["H", "4e", 0.0873, 0.1211, 0.2305], ["H", "4e", 0.3137, 0.636, 0.5332], ["H", "4e", 0.3101, 0.0861, 0.1922], ["H", "4e", 0.3257, 0.5559, 0.4046], ["Se", "4e", 0.2719, 0.6364, 0.1067], ["O", "4e", 0.031, 0.6706, 0.1332], ["O", "4e", 0.0388, 0.1166, 0.8076], ["O", "4e", 0.1564, 0.1071, 0.1489], ["O", "4e", 0.2424, 0.5657, 0.955], ["O", "4e", 0.2837, 0.5613, 0.4993], ["O", "4e", 0.4078, 0.5614, 0.2462], ["O", "4e", 0.4179, 0.7451, 0.0994]], "relaxed_in": "r²SCAN", "starting_structure": "a calculated one from the Materials Project"}, "values": {"electron_mass_mₑ": "over 50", "electron_masses_by_direction_mₑ": {"along a": 41, "along b": "over 50", "normal to the ab plane": "over 50"}, "electron_density_of_states_mass_mₑ": 15, "effective_density_of_conduction_states_at_300_K_per_cm3": 1.4e+21, "conduction_bottom_at": "Γ", "distance_to_the_next_conduction_band_of_its_spin_eV": 0.0, "distance_to_the_conduction_bottom_of_the_other_spin_eV": 2.1, "hole_mass_mₑ": "over 50", "hole_masses_by_direction_mₑ": {"at 7° from [10−1]": "over 50", "at 22° from the normal to the bc plane": "over 50", "along b": "over 50"}, "hole_density_of_states_mass_mₑ": 14, "effective_density_of_valence_states_at_300_K_per_cm3": 1.3e+21, "valence_top_at": "zone-boundary point k = (0.5, 0, 0)", "distance_to_the_next_valence_band_of_its_spin_eV": 0.0, "distance_to_the_valence_top_of_the_other_spin_eV": 0.59}, "ground_state": {"method": "r²SCAN", "program": "dft", "energy_above_hull_meV_per_atom": 0, "magnetic_order": "ferromagnetic", "kind_of_order_is_decided_in_this_method": false}, "notes_on_the_results": {"notes": ["Electrons, whose edge lies at Γ: 40.8 mₑ along a, 370 along b and 1700 normal to the ab plane, with a harmonic mean of 110. Their density-of-states mass, that of one band with both spins which would hold as many carriers as all their valleys do, is 14.7 mₑ. Two bands of one spin meet at the edge, to within 5 meV. The other spin's edge lies about 2.10 eV higher.", "Holes, whose edge lies at the zone-boundary point k = (0.5, 0, 0): 60 mₑ at 7° from [10−1], 530 at 22° from the normal to the bc plane and 840 along b, with a harmonic mean of 150. Their density-of-states mass, that of one band with both spins which would hold as many carriers as all their valleys do, is 14.1 mₑ. At the edge's own wavevector, the next band of its spin lies 0.02 eV lower. Among the states within 0.1 eV of the edge, that vertical distance falls to zero. The other spin's edge lies about 0.59 eV lower.", "The gap of these bands, 1.53 eV, is well under HSE06's, 4.23, but HSE06 can overstate the gaps of such compounds, so either may be the nearer.", "The remaining notes are on the crystal's structure and ground state.", "The magnetic order is undecided, since the lowest states are too close to rank with confidence.", "Without a U, the gap in r²SCAN of a compound with moments on an open d shell can be several times too narrow."], "on_the_method": {"known_error": "We have no test on magnets or on bands as narrow as its electrons' and holes', whose masses depend strongly on the functional, and whose real carriers often hop as small polarons."}}, "run_times": {"this_property": ["r²SCAN single point with band energies, 4 runs (62 atoms, 63 k-points, spin-polarised): from 2.9 min (bands at 32 k-points) to 14 min (bands at 320 k-points) on 16 vCPUs, summing to 24 min.", "BoltzTraP2, band interpolation and Boltzmann transport (62 atoms, 4 bands, 32 irreducible k-points): 2 s on 4 vCPUs (AMD EPYC).", "Together these used 6.5 vCPU-hours."]}}